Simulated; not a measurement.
{"formula": "LaPd2Cu3", "space_group": "P6/mmm", "property": "plasma frequency and Fermi velocity", "method": {"name": "r²SCAN", "program": "The DFT code and BoltzTraP2 26.3.1", "known_error": "In our tests on 28 metals, its plasma frequencies missed the measured ones by 13% in the median and were mostly too high, most of all in the magnets Fe and FeSn, at 1.7 and 2.6 times the measured."}, "notes": ["BoltzTraP2 interpolated the bands from 444 irreducible k-points. The sums over the Fermi surface are at 300 K, without spin–orbit coupling. The plasma frequency is Drude's, unscreened. All electrons are taken to have one mean free path λ, which isn't calculated. Correlations that make electrons heavier are left out."], "values": {"plasma_frequency_eV": 3.46, "rms_fermi_velocity_1e5_m_per_s": 5.77, "resistivity_times_mean_free_path_1e-16_ohm_m2": 25.8, "lowest_plasma_frequency_eV": 3.29, "highest_plasma_frequency_eV": 3.79, "resistivity_times_mean_free_path_along_best_axis_1e-16_ohm_m2": 23.2, "resistivity_times_mean_free_path_along_worst_axis_1e-16_ohm_m2": 27.4}, "structure": {"cell": {"a": 5.187, "c": 4.282}, "sites": [["La", "1a", 0, 0, 0], ["Pd", "2c", "1/3", "2/3", 0], ["Cu", "3g", 0.5, 0, 0.5]], "relaxed_in": "r²SCAN", "starting_structure": "a calculated one from the Open Quantum Materials Database"}, "ground_state": {"method": "r²SCAN", "program": "dft", "energy_above_hull_meV_per_atom": 21, "magnetic_order": "none"}, "notes_on_the_results": {"notes": ["The plasma frequency is 3.29 eV in the ab plane and 3.79 along c, with a root mean square of 3.46. On their own k-mesh, these sums have 0.23 states per eV and atom at the Fermi level.", "The resistivity times λ is 27.4 × 10⁻¹⁶ Ω m² in the ab plane and 23.2 along c, with a harmonic mean of 25.8.", "The remaining notes are on the crystal's structure and ground state.", "The crystal lies 21 meV per atom above another structure of this formula, one built by analogy with a form of LaCu₃Al₂, in space group Cmmm."]}, "run_times": {"this_property": ["r²SCAN single point with band energies, 4 runs (6 atoms, 576 k-points): from 11 s (bands at 72 k-points) to 43 s (bands at 320 k-points) on 4 vCPUs (Intel Xeon), summing to 1.7 min.", "r²SCAN single point with band energies (6 atoms, 576 k-points, bands at 444 k-points): 9 s on 16 vCPUs (Intel Xeon).", "BoltzTraP2, band interpolation and Boltzmann transport, 3 runs (6 atoms, 4 bands): from 5 s (72 irreducible k-points) to 6 s (444 irreducible k-points) on 4 vCPUs (AMD EPYC), summing to 17 s.", "Together these used 10 vCPU-minutes."]}}